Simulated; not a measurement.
{"material": "amorphous Hf₂Sc₂O₇ on monolayer WSe₂", "family": "amorphous insulators on monolayer channels", "design": {"channel": "WSe2", "host": "Hf", "guest": "Sc", "share": 0.5, "nitrogen": 0}, "what": "one cell of amorphous Hf₂Sc₂O₇", "formula": "Hf18Sc18O63", "method": "Quenched from the melt with the learned potential PET-MAD, which also gave the vibrations, and relaxed with its cell in r²SCAN (our DFT code). The gap with vibrations is from one snapshot, so its difference from the gap at rest is noisy. A gap is at Γ. It passes over one filled level for every 20 anions, and up to as many empty ones that are spread over fewer than ten atoms. The optical permittivity is from r²SCAN in VASP.", "check_against_measurements": {"summary": "This method failed its check, against 20 barriers for holes by photoemission on MoS₂ and WS₂ of one or more layers. A change of insulator was 1.31 eV off (root mean square), where 0.5 was allowed and predicting no change gives 1.28. The values were 1.0 eV off, and the worst, one each of TiO₂ and ZnO, 2.5 eV. Three changes of channel on silica were 0.95 eV off, against 0.57. Six conduction edges by internal photoemission were from 0.4 eV too low to 1.4 eV too high. These figures are from before hydrogen was tethered to the anions in the melt. The channel's gap, which the barrier for electrons subtracts, is unchecked, as are the density, the permittivity and the bonds.", "properties": {}}, "caveats": ["By our own rule, a cell is partly crystallised if its cations' strongest Bragg peak is over half a perfect crystal's. Glassy ones have 0.15 to 0.4 of it, and some lie between.", "The hybrid's gaps of these glasses can miss those of real films by about 2 eV either way. Silica's is 9.9 eV against a measured 8.9 (Afanas'ev and Stesmans, 2000)."], "quench_ps": 14.1, "partly_crystallised": false, "density_g_cm3": 6.632, "optical_permittivity_zz": 4.179, "gap_ev": {"r2scan": 4.37, "hse06": 5.546, "dielectric_dependent_pbe0": 6.205, "dielectric_dependent_pbe0_with_vibrations": 5.791}, "cations": {"Hf": {"anions_around": 6.111, "median_bond_angstrom": 2.105}, "Sc": {"anions_around": 6.222, "median_bond_angstrom": 2.128}}, "largest_force_left_ev_angstrom": 0.032, "structure_from_learned_potential": {"lattice_angstrom": [[10.823, 0.0, 0.0], [0.0, 10.823, 0.0], [0.0, 0.0, 10.823]], "sites_fractional": [["O", 0.861, 0.5092, 0.8336], ["Hf", 0.0093, 0.8494, 0.9835], ["Hf", 0.5162, 0.8178, 0.7917], ["Hf", 0.7781, 0.6969, 0.4457], ["O", 0.1575, 0.3459, 0.9811], ["O", 0.1561, 0.8016, 0.1029], ["O", 0.0111, 0.0248, 0.3802], ["Hf", 0.1078, 0.8731, 0.2703], ["Hf", 0.7969, 0.6405, 0.9917], ["Sc", 0.6068, 0.261, 0.1172], ["O", 0.7239, 0.8143, 0.0502], ["O", 0.7256, 0.2491, 0.7681], ["Hf", 0.178, 0.9839, 0.6976], ["Sc", 0.3688, 0.0823, 0.1863], ["O", 0.1458, 0.8532, 0.8476], ["O", 0.6249, 0.3886, 0.9759], ["O", 0.4401, 0.2078, 0.0401], ["O", 0.594, 0.9257, 0.6776], ["Sc", 0.0472, 0.4156, 0.5278], ["O", 0.2504, 0.0704, 0.0278], ["Sc", 0.5745, 0.2947, 0.6712], ["Hf", 0.6606, 0.0566, 0.3916], ["O", 0.2748, 0.2436, 0.2459], ["O", 0.7871, 0.0809, 0.5567], ["O", 0.6216, 0.6064, 0.0726], ["Sc", 0.8267, 0.6507, 0.7157], ["O", 0.4427, 0.1824, 0.7425], ["Sc", 0.5091, 0.5609, 0.5926], ["O", 0.3592, 0.9354, 0.7558], ["Hf", 0.0936, 0.1638, 0.9653], ["O", 0.8925, 0.7869, 0.5983], ["O", 0.6288, 0.4093, 0.503], ["Sc", 0.963, 0.5303, 0.2052], ["O", 0.527, 0.4565, 0.7476], ["O", 0.1839, 0.5255, 0.1809], ["O", 0.8981, 0.5649, 0.5276], ["O", 0.1772, 0.6005, 0.9077], ["Hf", 0.5288, 0.5352, 0.9156], ["O", 0.1349, 0.3729, 0.6934], ["O", 0.6527, 0.6754, 0.8389], ["O", 0.7146, 0.0065, 0.217], ["O", 0.1469, 0.2661, 0.4795], ["Sc", 0.8622, 0.1131, 0.1752], ["O", 0.411, 0.6741, 0.1955], ["O", 0.8839, 0.3198, 0.5601], ["O", 0.5231, 0.1661, 0.2783], ["Hf", 0.2179, 0.706, 0.7594], ["O", 0.8983, 0.7482, 0.8716], ["O", 0.5578, 0.1758, 0.5164], ["Hf", 0.8787, 0.1941, 0.6868], ["O", 0.7683, 0.8914, 0.4133], ["O", 0.2099, 0.1386, 0.8079], ["Sc", 0.2664, 0.2579, 0.6323], ["O", 0.9633, 0.2666, 0.8487], ["O", 0.1639, 0.8194, 0.6055], ["O", 0.1589, 0.5482, 0.4579], ["O", 0.973, 0.7691, 0.3675], ["O", 0.9739, 0.3921, 0.3352], ["O", 0.7885, 0.5588, 0.3106], ["Hf", 0.2815, 0.3745, 0.1126], ["O", 0.2226, 0.0186, 0.2889], ["O", 0.6355, 0.7396, 0.3008], ["O", 0.4497, 0.6263, 0.4288], ["O", 0.2426, 0.7648, 0.3506], ["O", 0.3812, 0.487, 0.013], ["Sc", 0.4615, 0.0291, 0.6031], ["Sc", 0.0637, 0.4589, 0.8368], ["Sc", 0.8009, 0.3433, 0.928], ["Sc", 0.799, 0.8409, 0.2117], ["O", 0.2769, 0.0762, 0.5714], ["Hf", 0.1201, 0.1737, 0.3241], ["Sc", 0.575, 0.5681, 0.2461], ["O", 0.401, 0.6835, 0.7001], ["Hf", 0.7943, 0.3799, 0.3943], ["O", 0.7693, 0.2083, 0.0539], ["Hf", 0.2914, 0.5821, 0.3384], ["O", 0.4486, 0.9168, 0.1906], ["Hf", 0.912, 0.9536, 0.5189], ["O", 0.0754, 0.607, 0.6956], ["O", 0.6703, 0.6579, 0.5864], ["Hf", 0.4958, 0.3177, 0.3929], ["O", 0.4243, 0.7164, 0.9451], ["O", 0.9226, 0.6996, 0.1177], ["O", 0.0036, 0.0477, 0.6592], ["O", 0.5101, 0.9465, 0.9383], ["O", 0.9802, 0.0238, 0.9379], ["O", 0.4042, 0.4389, 0.2726], ["Sc", 0.2792, 0.662, 0.054], ["O", 0.7877, 0.2028, 0.3324], ["O", 0.5091, 0.9512, 0.4394], ["O", 0.3943, 0.3681, 0.5452], ["Sc", 0.5394, 0.808, 0.0755], ["Sc", 0.4462, 0.8114, 0.3417], ["Hf", 0.3876, 0.085, 0.8969], ["O", 0.8717, 0.4701, 0.065], ["O", 0.9558, 0.9341, 0.1589], ["O", 0.6337, 0.3829, 0.2665], ["O", 0.037, 0.1881, 0.1535], ["Sc", 0.0546, 0.6904, 0.5244]]}, "structure_after_r2scan": {"lattice_angstrom": [[10.559, 0.262, 0.088], [0.262, 10.928, -0.142], [0.088, -0.142, 10.924]], "sites_fractional": [["O", 0.8639, 0.5075, 0.8337], ["Hf", 0.0106, 0.8489, 0.9889], ["Hf", 0.5194, 0.8144, 0.7863], ["Hf", 0.7753, 0.6992, 0.451], ["O", 0.1517, 0.3432, 0.9859], ["O", 0.1603, 0.8054, 0.1057], ["O", 0.0113, 0.0294, 0.3887], ["Hf", 0.1111, 0.8818, 0.2751], ["Hf", 0.8049, 0.6394, 0.9912], ["Sc", 0.5998, 0.2691, 0.1193], ["O", 0.7281, 0.8135, 0.0544], ["O", 0.7246, 0.2553, 0.7665], ["Hf", 0.1793, 0.9817, 0.6987], ["Sc", 0.3636, 0.0857, 0.1876], ["O", 0.1473, 0.8549, 0.8503], ["O", 0.6207, 0.3917, 0.9814], ["O", 0.4297, 0.2187, 0.0414], ["O", 0.6, 0.9146, 0.6724], ["Sc", 0.0536, 0.4245, 0.5374], ["O", 0.253, 0.0689, 0.0266], ["Sc", 0.5701, 0.296, 0.6691], ["Hf", 0.6594, 0.0612, 0.3877], ["O", 0.2551, 0.2487, 0.2393], ["O", 0.784, 0.0904, 0.5538], ["O", 0.6265, 0.6103, 0.0696], ["Sc", 0.8378, 0.6509, 0.7165], ["O", 0.4422, 0.1829, 0.7425], ["Sc", 0.5085, 0.5586, 0.591], ["O", 0.3646, 0.9403, 0.7559], ["Hf", 0.0878, 0.1627, 0.9697], ["O", 0.8866, 0.7881, 0.5984], ["O", 0.6342, 0.4013, 0.5063], ["Sc", 0.9701, 0.523, 0.2027], ["O", 0.53, 0.4612, 0.7478], ["O", 0.1814, 0.5308, 0.1784], ["O", 0.9043, 0.568, 0.5238], ["O", 0.1683, 0.6022, 0.9082], ["Hf", 0.5296, 0.5393, 0.9151], ["O", 0.1355, 0.3726, 0.6997], ["O", 0.658, 0.6768, 0.8402], ["O", 0.7096, 0.0044, 0.2156], ["O", 0.153, 0.2671, 0.484], ["Sc", 0.8573, 0.1015, 0.1594], ["O", 0.412, 0.6728, 0.1941], ["O", 0.8914, 0.3227, 0.5566], ["O", 0.5183, 0.1739, 0.2771], ["Hf", 0.2099, 0.7015, 0.7608], ["O", 0.9065, 0.7448, 0.8749], ["O", 0.5476, 0.1776, 0.5135], ["Hf", 0.8812, 0.1994, 0.6806], ["O", 0.764, 0.8949, 0.4148], ["O", 0.2064, 0.134, 0.8113], ["Sc", 0.2686, 0.2538, 0.6325], ["O", 0.9634, 0.2605, 0.8473], ["O", 0.1634, 0.816, 0.6113], ["O", 0.163, 0.5468, 0.4514], ["O", 0.9763, 0.7787, 0.373], ["O", 0.9861, 0.3756, 0.3297], ["O", 0.7948, 0.5542, 0.3142], ["Hf", 0.2879, 0.3682, 0.1058], ["O", 0.2182, 0.0275, 0.2857], ["O", 0.638, 0.7387, 0.3052], ["O", 0.4591, 0.6106, 0.4192], ["O", 0.2449, 0.7687, 0.3574], ["O", 0.3781, 0.4884, 0.0069], ["Sc", 0.4667, 0.0272, 0.6031], ["Sc", 0.0619, 0.4551, 0.8483], ["Sc", 0.7988, 0.3401, 0.929], ["Sc", 0.7985, 0.8367, 0.2181], ["O", 0.2764, 0.0704, 0.5755], ["Hf", 0.1019, 0.1893, 0.3256], ["Sc", 0.5843, 0.5698, 0.2443], ["O", 0.3979, 0.685, 0.6983], ["Hf", 0.8006, 0.3746, 0.392], ["O", 0.761, 0.2073, 0.0482], ["Hf", 0.2935, 0.5836, 0.3291], ["O", 0.4475, 0.9162, 0.1915], ["Hf", 0.9094, 0.9528, 0.5194], ["O", 0.0694, 0.6062, 0.6905], ["O", 0.6682, 0.6556, 0.5887], ["Hf", 0.4958, 0.3243, 0.3957], ["O", 0.4213, 0.7159, 0.9422], ["O", 0.9272, 0.6918, 0.1229], ["O", 0.9982, 0.0426, 0.6631], ["O", 0.5135, 0.9433, 0.9349], ["O", 0.9715, 0.0246, 0.9567], ["O", 0.4014, 0.4297, 0.2633], ["Sc", 0.2772, 0.6583, 0.0526], ["O", 0.7909, 0.1998, 0.3275], ["O", 0.5078, 0.9549, 0.4346], ["O", 0.3939, 0.3746, 0.5519], ["Sc", 0.5385, 0.8093, 0.0682], ["Sc", 0.4457, 0.8146, 0.3397], ["Hf", 0.3876, 0.0844, 0.894], ["O", 0.882, 0.4658, 0.0589], ["O", 0.954, 0.928, 0.1662], ["O", 0.6381, 0.3859, 0.2696], ["O", 0.0247, 0.1842, 0.1511], ["Sc", 0.0596, 0.6939, 0.52]]}, "run_times": ["r²SCAN and HSE06 on the channel in our DFT code, 2 runs (3 to 12 atoms): 24 to 45 s each on 16 vCPUs (AMD EPYC, Intel Xeon).", "melt, quench and vibrations of the glass with PET-MAD, 6 runs (99 atoms): 1,914 to 2,050 s each on 4 vCPUs (AMD EPYC).", "r²SCAN relaxation of the glass in our DFT code, 6 runs (99 atoms): 105 to 473 s each on 16 vCPUs (AMD EPYC, Intel Xeon).", "levels of the glass in our DFT code, once with HSE06 and twice with dielectric-dependent PBE0, 6 runs (99 atoms): 345 to 867 s each on 16 vCPUs (AMD EPYC, Intel Xeon).", "melt and quench of the film with PET-MAD, 16 runs (133 atoms): 2,034 to 2,488 s each on 4 vCPUs (AMD EPYC).", "relaxation of the sheet on the film with PET-MAD and D3, 16 runs (169 atoms): 428 to 717 s each on 4 vCPUs (AMD EPYC).", "r²SCAN+rVV10 relaxation of the stack in our DFT code, 16 runs (169 atoms): 106 to 193 s each on 16 vCPUs (AMD EPYC)."]}